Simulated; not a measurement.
{"formula": "KYSiS4", "space_group": "P2_1", "property": "relaxed structure and formation energy", "method": {"name": "r²SCAN", "program": "dft", "known_error": "On compounds other than oxides and halides in our tests, it missed measured formation enthalpies by 0.06 eV per atom and volumes by 1.6% on average. Its competing phases and elements may have used any of our builds. Put on one zero, their energies agreed within 0.13 meV per atom in nine of ten, but about one magnetic run in fifty ended in another state."}, "notes": ["A learned potential took the relaxation's first steps, and DFT finished it. No distortion of lower symmetry was looked for, except any that an order of spins or orbitals brings, so the crystal may be unstable against one.", "The hull is built from a list of measured and predicted phases of these elements, in the same method. Most of those were relaxed by a learned potential and then loosely by DFT, which in a few left the potential's cell as it was.", "In our tests the cohesive energies of 22 transition metals missed by 0.4 eV per atom on average, and a compound carries its elements' errors in proportion.", "A label such as S1 counts that element's sites, in the structure's order.", "The gap in r²SCAN is typically 20 to 30% too narrow, by our tests."], "structure": {"cell": {"a": 6.408, "b": 6.622, "c": 8.594, "beta": 107.49}, "sites": [["K", "2a", 0.232, 0, 0.4353], ["Y", "2a", 0.2702, 0.0217, 0.9499], ["Si", "2a", 0.2785, 0.4846, 0.1751], ["S", "2a", 0.0791, 0.4311, 0.9324], ["S", "2a", 0.0816, 0.4856, 0.3308], ["S", "2a", 0.4759, 0.7489, 0.2018], ["S", "2a", 0.4814, 0.7526, 0.7783]], "relaxed_in": "r²SCAN", "before_relaxation": {"source": "a calculated one from the Materials Project", "space_group": "P2_1", "cell": {"a": 6.403, "b": 6.619, "c": 8.596, "beta": 107.63}, "sites": [["K", "2a", 0.2307, 0, 0.4347], ["Y", "2a", 0.2698, 0.0217, 0.9497], ["Si", "2a", 0.2796, 0.4843, 0.1753], ["S", "2a", 0.0797, 0.4312, 0.9326], ["S", "2a", 0.0836, 0.4854, 0.3312], ["S", "2a", 0.4765, 0.749, 0.2017], ["S", "2a", 0.48, 0.7524, 0.778]]}}, "values": {"formation_energy_eV_per_atom": -1.648, "energy_above_hull_meV_per_atom": 0, "cohesive_energy_eV_per_atom": 4.71, "band_gap_eV": 3.22, "gap_is_direct": false, "least_direct_gap_eV": 3.26, "density_g_per_cm3": 2.72, "volume_Å3_per_atom": 24.84, "magnetic_order": "none", "dimensions_of_bonding": 3, "is_polar": true, "nearest_neighbours_Å": {"Si–S": 2.1, "Y–S": 2.77, "K–S": 3.22}, "neighbours": {"K": "8 S at 3.22 to 3.58 Å [1 more S at 4.25 Å]", "Y": "7 S at 2.77 to 2.96 Å", "Si": "4 S (1 at 2.10, 1 at 2.12 and 2 at 2.13 Å) [SiS₄ tetrahedron, angles 102 to 115°]", "S1": "1 Si at 2.12 Å, 2 Y at 2.78 and 2.96 Å and 1 K at 3.22 Å", "S2": "1 Si at 2.10 Å, 1 Y at 2.77 Å and 3 K (1 at 3.24, 1 at 3.40 and 1 at 3.58 Å)", "S3 and S4": "1 Si at 2.13 Å, 2 Y at 2.81 to 2.89 Å and 2 K at 3.33 to 3.53 Å"}, "shortest_distances_of_other_pairs_Å": {"Y–Si": 3.36, "K–Si": 3.84}, "lowest_mixture_of_other_formulas": [{"formula": "K2Si2S5", "space_group": "C2/c", "share_of_atoms": 0.643, "formation_energy_eV_per_atom": -1.166, "structure_is_from": "OQMD"}, {"formula": "Y2S3", "space_group": "Ia-3", "share_of_atoms": 0.357, "formation_energy_eV_per_atom": -2.408, "structure_is_by_analogy": true}], "energy_above_that_mixture_meV_per_atom": -38}, "notes_on_the_results": {"notes": ["Through its 7 S, Y shares edges with 2 Y and 3 Si, and corners with 2 Y and 1 Si. Through its 4 S, Si shares edges with 3 Y, and a corner with 1 Y. That count leaves out K.", "The formation energy is relative to bcc K, hcp Y (ferromagnetic in r²SCAN, unlike the real metal; the moments lower that metal by about 40 meV per Y atom), diamond Si and orthorhombic S₈.", "The Y₂S₃ in the mixture lies 9 meV per atom below a measured form, which is in space group P2_1/m (COD 4030479).", "Another structure of this formula, one built by analogy with a form of KLaSiS₄, in space group P2_1/m, lies 9 meV per atom above the crystal.", "The relaxed crystal is itself among the listed phases, one from the Materials Project, and the Materials Project or the COD lists a sample in its space group.", "No moments survive from a start with parallel spins.", "The band gap is indirect, from the zone-boundary point k = (0.5, 0, −0.5) to a point near k = (0.44, 0, −0.14). At their nearest, the two edges' k-points lie 0.26 Å⁻¹ apart. The least direct gap lies at the zone-boundary point k = (0.5, 0, −0.5). Here k is in the reciprocal axes of the conventional cell."]}, "run_times": {"relaxation_and_ground_state": ["r²SCAN single point (14 atoms, 30 k-points, spin-polarised): 12 s on 4 vCPUs (AMD EPYC).", "r²SCAN single point (14 atoms, 120 k-points): 7 s on 16 vCPUs (AMD EPYC).", "r²SCAN relaxation (14 atoms, 30 k-points, 5 steps): 6 s on 16 vCPUs (AMD EPYC).", "r²SCAN single point with band energies (14 atoms, 30 k-points, bands at 76 k-points): 11 s on 16 vCPUs (AMD EPYC).", "r²SCAN single point with band energies, 2 runs (14 atoms, 30 k-points): 12 s (bands at 10 k-points) and 23 s (bands at 26 k-points) on 4 vCPUs (AMD EPYC).", "Together these used 9.5 vCPU-minutes."]}}